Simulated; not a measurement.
{"formula": "NiCo2FeSe6", "space_group": "R3", "property": "band gap", "method": {"name": "HSE06, without phonons or spin–orbit coupling", "program": "dft", "known_error": "In our tests HSE06 left no gap in two magnets that are measured to have one of about 1 eV or more."}, "notes": ["The calculation keeps the crystal's symmetry, so it could miss a gap that needs orbitals or charges to order, or atoms to pair.", "The remaining notes are on the crystal's structure and ground state.", "Without a U, r²SCAN can turn an insulating sulfide or selenide with moments into a metal, as r²SCAN did GaV₄S₈ in our tests, though most such metals had no gap in HSE06 either.", "r²SCAN can give a metal moments that are too large, or that the real one lacks, and can choose the wrong order."], "caution": "The crystal's structure or ground state is in some doubt; see the notes after the results.", "structure": {"cell": {"a": 6.148, "c": 15.624}, "sites": [["Ni", "3a", 0, 0, 0], ["Co", "3a", 0, 0, 0.1933], ["Co", "3a", 0, 0, 0.6917], ["Fe", "3a", 0, 0, 0.5025], ["Se", "9b", -0.0031, 0.3092, 0.0964], ["Se", "9b", 0.0224, 0.6703, 0.2628]], "relaxed_in": "r²SCAN", "starting_structure": "a calculated one from the Alexandria database"}, "values": {"band_gap_eV": 0.0}, "ground_state": {"method": "r²SCAN", "program": "dft", "energy_above_hull_meV_per_atom": 107, "band_gap_eV": 0.0, "magnetic_order": "ferromagnetic", "kind_of_order_is_decided_in_this_method": false}, "notes_on_the_results": {"notes": ["Neither spin has a gap at the Fermi level in HSE06.", "The remaining notes are on the crystal's structure and ground state.", "The search of magnetic orders also led to another form, with space group P1 and 17.40 Å³ per atom, which is 4 meV per atom lower.", "The magnetic order is undecided, since the lowest states are too close to rank with confidence.", "The Ni, Co and Fe ions lie on a symmetry axis and, by a rough count from the net moment, may have their d level partly filled. Uniform strains that split it led to no clearly lower state, but no run started from a Jahn–Teller distortion that alternates from ion to ion. So r²SCAN could have missed a gap that needs such a distortion, or an order of the orbitals or charges."]}, "run_times": {"this_property": ["HSE06 single point with band energies, 2 runs (10 atoms, 98 k-points, bands at 10 k-points, spin-polarised): 8.5 to 10 min each on 16 vCPUs.", "PBEsol+U single point, 6 runs (10 atoms, 16 k-points, spin-polarised): 7 to 20 s each on 4 vCPUs (Intel Xeon), summing to 1.7 min.", "PBEsol+U search for the lowest filling of the orbitals (10 atoms, 16 k-points, spin-polarised, light settings): 4.0 min on 4 vCPUs (Intel Xeon).", "Together these used 5.4 vCPU-hours."]}}